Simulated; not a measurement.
{"formula": "Ti2Ga", "space_group": "P6_3/mmc", "property": "relaxed structure and ground state", "method": {"name": "optB88-vdW", "program": "VASP 6.6.1", "in_general": "The crystal is relaxed with density functional theory in VASP, a plane-wave PAW code, using optB88-vdW, a nonlocal van der Waals functional, with spin. DFT starts from a learned potential's guess (PET-MAD or PET-OMat) where that lies near the starting structure, and from the starting structure too where the guess goes far. A few collinear magnetic orders are tried wherever a moment survives, and the relaxation keeps the starting symmetry unless such an order lowers it. All this is at 0 K, for perfectly ordered crystals, without zero-point energy, spin–orbit coupling or a Hubbard U. VASP gives the energies, forces and stresses, and our own optimiser moves the atoms and the cell, with the stress corrected for the finite cutoff."}, "values": {"volume_Å3_per_atom": 16.0, "density_g_per_cm3": 5.72, "formation_energy_eV_per_atom": -0.395, "band_gap_eV": 0.0, "magnetic_order": "none"}, "structure": {"cell": {"a": 4.518, "c": 5.429}, "sites": [["Ti", "2a", 0, 0, 0], ["Ti", "2c", "1/3", "2/3", 0.25], ["Ga", "2d", "1/3", "2/3", 0.75]], "relaxed_in": "optB88-vdW", "starting_structure": "a measured one from the Crystallography Open Database", "before_relaxation": {"space_group": "P6_3/mmc", "cell": {"a": 4.51, "c": 5.5}, "sites": [["Ti", "2a", 0, 0, 0], ["Ti", "2c", "1/3", "2/3", 0.25], ["Ga", "2d", "1/3", "2/3", 0.75]]}}, "measured": ["Measured at an unlisted temperature: a = 4.510 Å and c = 5.500 Å (Poroshkovaya Metallurgiya, page 90, 1983; COD 1522382). The relaxed volume is 0.9% smaller."], "notes_on_the_results": {"notes": ["Relaxed Ti₂Ga: space group P6_3/mmc, 6 atoms in the primitive cell, 16.00 Å³ per atom, 5.72 g/cm³", "Neighbours: Ti1 has 8 Ti (2 at 2.71 and 6 at 2.94 Å) and 6 Ga at 2.94 Å. Ti2 has 5 Ga (3 at 2.61 and 2 at 2.71 Å) and 6 Ti at 2.94 Å. Ga has 11 Ti (3 at 2.61, 2 at 2.71 and 6 at 2.94 Å). The shortest Ga–Ga distance is 3.76 Å.", "Formation energy: −0.395 eV per atom, from hcp Ti (space group P6_3/mmc) and α-Ga (space group Cmce).", "Magnetism: no moments. No lower state came from starting with parallel or opposed spins.", "Band gap (optB88-vdW): none, so it is a metal. The density of states at the Fermi level, averaged over about 0.1 eV, is 1.27 per eV per atom."]}, "run_times": {"this_calculation": ["VASP, optB88-vdW single point, 10 runs: from 28 s (6 atoms, 294 k-points, light settings) to 5.4 min (12 atoms, 144 k-points, spin-polarised, light settings) on 16 vCPUs, summing to 15 min.", "The learned potential PET-OMat, finite-difference Hessian to precondition DFT's relaxation (6 atoms): 9 s on 4 vCPUs (Intel Xeon).", "VASP, optB88-vdW relaxation (6 atoms, 294 k-points, 3 steps): 1.8 min on 16 vCPUs (Intel Xeon).", "VASP, optB88-vdW single point with band energies (6 atoms, 567 k-points, bands at 114 k-points): 1.7 min on 16 vCPUs (AMD EPYC).", "Together these used 4.8 vCPU-hours."]}}